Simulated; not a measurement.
{"formula": "BaTiO3", "space_group": "C222_1", "property": "point defect", "of": {"defect": "K on Ba's site", "site": ["Ba", "8c", 0.0146, 0.3343, 0.0966]}, "method": {"name": "r²SCAN supercell at one k-point, searched from several starting structures in PBEsol, corrected for its size, and set against HSE06's band edges", "program": "VASP 6.6.1, with our DFT code for the band edges and the permittivity, and pydefect 0.10.1 for the correction", "known_error": "Twenty-four acceptors' levels were 0.26 eV from measured ones on average, and mostly too deep, and localised holes were up to 0.8 eV too deep; formation energies were 0.5 eV off for Schottky and Frenkel pairs, nearly all in halides, and a like calculation of neutral oxygen vacancies was 0.8 eV off."}, "notes": ["This K has no valence electron left to give once the defect's charge is −1, so at +1 the further holes are on the host's atoms. Only the nearest neighbours are listed, so longer bonds may be left out. In such a compound of Ti, HSE06's gap may be too wide as well as too narrow, and the levels' depths err with it. The edges' error also passes into the formation energies of charged states, and of those with a shallow or localised carrier.", "The remaining notes are on the crystal's structure and ground state.", "The crystal lies 6 meV per atom above another structure of this formula, a measured one (COD 9016624) in space group R3m.", "A real form can lie above another if it is made at high pressure or temperature. DFT can also misrank two forms, as r²SCAN puts rutile above anatase, and hcp Co above bcc.", "The gap in r²SCAN is typically 20 to 30% too narrow, by our tests."], "caution": "Some of these results are doubtful; see the notes after them.", "structure": {"cell": {"a": 5.764, "b": 9.914, "c": 13.987}, "sites": [["Ba", "4b", 0, 0.0009, 0.25], ["Ba", "8c", 0.0146, 0.3343, 0.0966], ["Ti", "4a", 0.0271, 0, 0], ["Ti", "8c", 0.0237, 0.3314, 0.8461], ["O", "4b", 0, 0.5208, 0.25], ["O", "8c", 0.0004, 0.1644, 0.9196], ["O", "8c", 0.2244, 0.2557, 0.7532], ["O", "8c", 0.2473, 0.0822, 0.0806], ["O", "8c", 0.2489, 0.0844, 0.4191]], "relaxed_in": "r²SCAN", "starting_structure": "a calculated one from the Materials Project"}, "values": {"host_band_gap_eV": 3.6, "stable_charges": [1, 0, -1], "transition_levels": [{"charges": "+1/0", "above_valence_band_eV": null, "below_conduction_band_eV": null}, {"charges": "0/-1", "above_valence_band_eV": null, "below_conduction_band_eV": null}], "formation_energy_with_fermi_level_at_valence_band_top_eV": {"+1": 0.36, "0": null, "-1": 1.87}, "formation_energy_with_fermi_level_in_mid_gap_eV": 0.07, "growth_for_these_energies": {"favours_the_defect": "most", "chemical_potentials_from_elements_at_0_K_eV": {"K": -2.27, "Ba": -5.62}, "in_equilibrium_with": ["O₂ gas at 1000 K and 1 bar", "solid K₂TiO₃ from the Materials Project", "solid K₂Ti₃O₇ (structure by analogy)"]}, "unpaired_electrons": {"+1": 0, "0": 1, "-1": 0}}, "ground_state": {"method": "r²SCAN", "program": "our DFT code", "energy_above_hull_meV_per_atom": 6, "magnetic_order": "none"}, "notes_on_the_results": {"notes": ["Charges from +1 to −1 were calculated, in a supercell of 90 atoms whose images lie 9.9 Å apart. There, at one mean-value k-point, away from Γ, VASP relaxed ten defect structures with PBEsol, and then, with r²SCAN, the best at each charge that the defect held. A relaxation stops, often at its first step in the second functional, once it is predicted to gain under 4 meV more in the first or 8 meV in the second, and that gain is counted. One that runs out of steps may have up to 50 meV left. The size correction (after Kumagai and Oba) uses a static permittivity taken as 29 to over 200 by axis. In our DFT code's perturbation theory with r²SCAN a polar vibration is too near zero in frequency to fix the permittivity, and that vibration is taken as real and very soft. Of two sites it is on the one that is lowest at a charge of −1, by 0.09 eV in PBEsol. Its other charges were started only there, and on another site its levels may differ.", "Aligned by the mean electrostatic potential, HSE06's valence-band top lies 0.72 eV below r²SCAN's, and its conduction-band bottom 0.42 eV above r²SCAN's, whose gap is 2.47 eV with the supercell's settings. Unless it is said below, a deep level stays put while those edges move, so its depth changes by that edge's shift.", "At a charge of −1, it has 12 O at 2.83 to 3.05 Å and 4 Ti at 3.33 to 3.44 Å, where Ba had 12 O at 2.80 to 3.03 Å and 4 Ti at 3.37 to 3.50 Å. At a charge of +1, it has 12 O at 2.86 to 3.09 Å and 5 Ti at 3.33 to 3.48 Å, where Ba had 12 O at 2.80 to 3.03 Å and 5 Ti at 3.37 to 3.52 Å, and two O have formed a bond of 1.52 Å. At a charge of 0 the defect has the localised hole. It is shared by two O, which close from 2.56 to 2.27 Å and hold 44% and 42% of its orbital.", "The following capture's numbers are only for information, and aren't settled, since the energy of one of its two charges isn't. At a charge of 0 the defect can capture an electron from the conduction-band bottom, which frees 2.85 eV. The atoms then move, by 2.4 amu^½ Å in mass-weighted distance, and give 1.31 eV to phonons, so the emission peaks at 1.54 eV. Of that relaxation, 0.31 eV is the correction for the cell's size, mostly for the ions' polarisation beyond it. The motion and its forces are only those within the cell. By the forces that set off that motion, the phonons' mean energy is 63 meV, and so the Huang–Rhys factor is 21. That makes the band 0.68 eV wide at half its height in the cold, and 0.74 eV at 300 K. The two states' parabolas cross 0.45 eV up, which is the classical barrier to capture without light. Any error in HSE06's gap passes into these energies.", "A hole traps itself beside it by 0.76 eV, and in the perfect crystal by 0.67 eV, so the defect hardly binds it, and the energy and levels at a charge of 0 aren't counted.", "These numbers aren't settled, and are only for information. With the Fermi level at the valence-band top, the formation energy came out at 1.11 eV at a charge of 0. A localised carrier's energy is from an orbital of the distorted cell without it, and moves with its band edge from r²SCAN to HSE06. Counted from the valence-band top, the runs put the level (+1/0) at 0.75 eV and the level (0/−1) at 0.76 eV.", "O₂ is taken as no richer than at 1000 K and 1 bar, and all else is at 0 K. With the Fermi level less than 1.73 eV below the conduction-band bottom its energy is below zero, so it would form until it had pushed the Fermi level back."]}, "run_times": {"this_property": ["Our DFT code, r²SCAN single point (30 atoms, 24 k-points): 22 s on 4 vCPUs (AMD EPYC).", "Our DFT code, HSE06 single point (30 atoms, 32 k-points): 3.1 min on 16 vCPUs (AMD EPYC).", "Our DFT code, r²SCAN single point with band energies (30 atoms, 75 k-points, bands at 4 k-points): 14 s on 16 vCPUs (AMD EPYC).", "Our DFT code, r²SCAN DFPT Γ-point phonons, permittivity and Born charges with their ground state (30 atoms, 48 k-points, further k-points of its own for the field's response): 2.5 min on 16 vCPUs (AMD EPYC).", "Our DFT code, r²SCAN DFPT Γ-point phonons with their ground state (30 atoms, 192 k-points): 8.7 min on 16 vCPUs (AMD EPYC).", "pydefect, finite-size charge corrections, 18 runs: 2 to 5 s each on 4 vCPUs (Intel Xeon), summing to 51 s.", "Its runs, timed or not, include those on the perfect crystal, and any on an element, but not those behind its hull of competing phases."]}}